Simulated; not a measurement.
{"formula": "K4Nb6O17", "space_group": "Pnma", "property": "the gap and the moments in a hybrid functional", "method": {"name": "a hybrid functional, starting from the crystal as relaxed in r²SCAN", "program": "dft", "settings": {"hybrid": "B3LYP"}, "run_in": "B3LYP", "as_run": ["The DFT code calculated the crystal as relaxed in r²SCAN, with no atom moved, in B3LYP, which has 20% exact exchange at every range, with parameters fitted to molecules."], "in_general": "Bands and any moments are made self-consistent in the hybrid from the ground state's magnetic order, with atoms held and without spin–orbit coupling. The less a crystal screens, the more exact exchange it needs. In our tests against 125 nonmagnetic solids' measured gaps, HSE06 was mostly nearer where PBE0 gave under 5 eV, which averaged 0.5 too wide. PBE0 was nearer above. Beyond 6.5 eV both fell short. The DFT code gives the levels and the moments, and our own scripts find the band edges among them."}, "notes": ["The DFT code calculated the crystal as relaxed in r²SCAN, with no atom moved, in B3LYP, which has 20% exact exchange at every range, with parameters fitted to molecules."], "structure": {"cell": {"a": 33.088, "b": 7.829, "c": 6.496}, "sites": [["K", "4c", 0.0192, 0.25, 0.2214], ["K", "4c", 0.084, 0.25, 0.6629], ["K", "4c", 0.2174, 0.25, 0.3479], ["K", "4c", 0.281, 0.25, 0.8466], ["Nb", "4c", 0.4051, 0.25, 0.3574], ["Nb", "4c", 0.4514, 0.25, 0.8143], ["Nb", "8d", 0.1259, 0.0069, 0.2341], ["Nb", "8d", 0.1748, 0.0025, 0.7907], ["O", "4c", 0.0036, 0.25, 0.6286], ["O", "4c", 0.1199, 0.25, 0.211], ["O", "4c", 0.1694, 0.25, 0.7727], ["O", "4c", 0.3424, 0.25, 0.2813], ["O", "4c", 0.3805, 0.25, 0.6946], ["O", "4c", 0.4296, 0.25, 0.1056], ["O", "4c", 0.4545, 0.25, 0.5107], ["O", "8d", 0.068, 0.5118, 0.3057], ["O", "8d", 0.1087, 0.5125, 0.9091], ["O", "8d", 0.1488, 0.0033, 0.4937], ["O", "8d", 0.1793, 0.5018, 0.0889], ["O", "8d", 0.2255, 0.5238, 0.707]], "relaxed_in": "r²SCAN", "starting_structure": "a measured one from the Crystallography Open Database"}, "values": {"band_gap_by_B3LYP_in_eV": 4.65}, "notes_on_the_results": {"notes": ["Band gap (B3LYP): 4.65 eV, direct, at Γ. The valence bands are as high at a point near k = (0, 0, 0.22), to within 0.01 eV. r²SCAN's own gap is 3.31 eV, and direct. Here k is in the reciprocal axes of the conventional cell."]}, "run_times": {"this_calculation": ["B3LYP single point with band energies (108 atoms, 9 k-points, bands at 1 k-point): 2.3 min on 32 vCPUs (AMD EPYC)."]}}